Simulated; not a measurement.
{"formula": "Pd5In2Ga", "space_group": "Pbam", "property": "optical response and colour of a metal", "method": {"name": "r²SCAN", "program": "dft", "known_error": "In our tests on 21 metals, its reflectance near 633 nm missed the measured one by 4 percentage points in the median, but by 19 to 28 in copper, TiN and AuAl₂, and in an earlier test by 38 in VN."}, "notes": ["The spectrum is that of independent particles, without local fields or spin–orbit coupling. The free electrons' damping isn't calculated, but taken as 0.1 eV. The transitions between bands are smeared by 0.1 eV, and their lifetimes, which would smooth peaks and dips, are left out.", "A reflectance is a flat surface's at normal incidence, and the colour is that of its mirror reflection in daylight. They and ε are means over polarisations. The film is free-standing and has that mean ε, and the sunlight is AM1.5G. The sphere is far smaller than the wavelength, and a value for a range is a mean over photon energy.", "The lowest plasmon is taken as the first energy at which ε₁ rises through zero with an ε₂ under 2, or under 5 if that zero is sharp."], "values": {"unscreened_plasma_energy_of_free_electrons_eV": 3.98, "least_unscreened_plasma_energy_over_polarisations_eV": 3.76, "polarisation_of_plasmon_and_onset": "along c", "lowest_plasmon_eV": null, "interband_onset_eV": null, "reflectance_percent": {"450 nm": 50, "550 nm": 56, "633 nm": 62, "650 nm": 63}, "permittivity_at_633_nm": {"ε1": -8.1, "ε2": 14}, "interband_ε2": {"0.5 eV": 79, "0.75 eV": 85, "1 eV": 49, "1.25 eV": 31, "1.5 eV": 22, "2 eV": 13, "3 eV": 9.0, "5 eV": 6.4}, "plasmonic_quality_−ε1/ε2_at_633_nm": 0.59, "colour_CIELAB": {"L*": 80, "a*": 2, "b*": 6, "C*": 6}, "sunlight_absorbed_by_an_opaque_piece_percent": 35, "daylight_through_a_10_nm_film_percent": 32, "width_of_hyperbolic_range_eV": 0.0, "absorption_of_a_small_sphere_in_water_um2_per_um3": {"400 to 700 nm": 23, "700 to 1350 nm": 4.4}, "mean_interband_ε2_from_800_to_2500_nm": 53}, "structure": {"cell": {"a": 5.584, "b": 10.923, "c": 4.194}, "sites": [["Pd", "2a", 0, 0, 0], ["Pd", "4g", 0.0703, 0.2658, 0], ["Pd", "4h", 0.1814, 0.5991, 0.5], ["In", "4h", 0.1647, 0.8545, 0.5], ["Ga", "2c", 0, 0.5, 0]], "relaxed_in": "r²SCAN", "starting_structure": "a calculated one from the Alexandria database"}, "ground_state": {"method": "r²SCAN", "program": "dft", "energy_above_hull_meV_per_atom": 0, "magnetic_order": "none"}, "notes_on_the_results": {"notes": ["The free electrons' plasma energy is 3.98 eV (3.8 along a, 3.8 along b and 4.3 along c). The plasmon is given for light polarised along c, where the crystal conducts best. That polarisation's ε₁ first rises through zero at 3.78 eV, but with an ε₂ of 6.4 that is too damped to count as a plasmon. That polarisation has no plasmon up to 24 eV.", "For light polarised along c, the ε₂ of the transitions between bands is already over 1 at 0.3 eV, the lowest energy that is looked at, so no onset is given.", "At 633 nm, by axis, ε is −4.9 + 14i along a, −11 + 13i along b and −8.7 + 14i along c. Depending on the polarisation, it reflects 56% along a, 67% along b and 63% along c, a contrast of 11 points.", "The absorption of a small sphere of it in water has no strong, clear peak between 0.5 and 5 eV, but rises to 61 μm² per μm³ by 5 eV. The sphere's plasmon needs ε₁ near −3.5 and a small ε₂.", "From 5.75 eV to 6.52 eV, ε₁ is negative for one polarisation and positive for another, and that is the widest of several such stretches. But to count as hyperbolic it has to be larger in size than ε₂ in both, and no such range is 0.05 eV wide. Within that stretch it comes nearest at 6.04 eV, where ε is 0.42 + 5.4i along a, −0.26 + 5.6i along b and −0.02 + 5.8i along c."]}, "run_times": {"this_property": ["r²SCAN single point with independent-particle optics (16 atoms, 240 k-points, 120-point k-mesh for the optics, 259 bands, k·p interpolation between the k-points): 3.0 min on 4 vCPUs (AMD EPYC)."]}}